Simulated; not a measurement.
{"formula": "CaRuRh2Ga4", "space_group": "R-3m", "property": "Bader charges", "method": {"name": "r²SCAN, with Bader's analysis of the density", "program": "our DFT code", "known_error": "In our tests on over 100 crystals, our DFT code's and VASP's mean charges of an element differed by 0.01 e in the median, and by about 0.3 e at most, in perchlorates, where our DFT code's match a calculation with all the electrons."}, "notes": ["Sites are numbered by element in the order of the structure's list, and are given only where an element's atoms differ by 0.05 e or more.", "A Bader charge is not an oxidation state: in a salt it's usually smaller, and in an alloy it also counts how the atoms share the space.", "Our own script averages the atoms' charges, and gives any maximum of the density on a bond between two like atoms of a non-metal or metalloid to those atoms.", "Electrons between the atoms, as in an electride, count as an atom's unless the density has a maximum there."], "structure": {"cell": {"a": 4.172, "c": 26.767}, "sites": [["Ca", "3a", 0, 0, 0], ["Ru", "3b", 0, 0, 0.5], ["Rh", "6c", 0, 0, 0.2361], ["Ga", "6c", 0, 0, 0.1337], ["Ga", "6c", 0, 0, 0.4054]], "relaxed_in": "r²SCAN", "starting_structure": "a calculated one from the Alexandria database"}, "values": {"mean_charges_e": {"Ca": 1.41, "Ru": -0.59, "Rh": -0.93, "Ga": 0.26}, "charges_of_unlike_sites_e": {"Ga1": 0.53, "Ga2": -0.01}, "mean_basin_volumes_Å3": {"Ca": 14.6, "Ru": 16.1, "Rh": 21.1, "Ga": 15.4}}, "ground_state": {"method": "r²SCAN", "program": "our DFT code", "energy_above_hull_meV_per_atom": 46, "magnetic_order": "none"}, "run_times": {"this_property": ["Our DFT code, r²SCAN single point with Bader charges (8 atoms, 722 k-points): 24 s on 4 vCPUs (AMD EPYC)."]}}